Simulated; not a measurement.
{"material": "amorphous SiO₂/largely crystalline HfO₂ with an oxide layer of 50% Mg and 50% Sr", "family": "dipole layers between amorphous silica and largely crystalline hafnia", "design": {"dopant": "Mg", "codopant": "Sr", "share": 50}, "added_cations_1e14_per_cm2": {"Mg": 3.63, "Sr": 3.63}, "method": "Learned potentials made this structure. NEP89 quenched the two films, and PET-MAD relaxed them, and then, with every mass set to 25 u, melted the middle of the stack at 5000 K, held it at 3200 K for 4.5 ps, cooled it to 1400 K in 9 ps and then to 100 K, and relaxed it. r²SCAN at 500 eV (PAW, Γ point, dipole correction) then relaxed it for up to 12 steps, towards 0.12 eV/Å. Atoms tagged 0 stayed where the potentials put them, and those tagged 2 moved as one body. The undoped stacks' and crystalline oxides' values were calculated beforehand in the DFT code, with the same PAW files. A threshold shift is the vacuum step of a blank, which is the same stack with a layer of HfO₂, less this stack's.", "check_against_measurements": "This method missed its check: for six elements, differences between mean shifts were 0.32 V off, where 0.25 was allowed and predicting no change gives 0.44. That supports a large change's direction, and not its size. The other quantities are unchecked. Measured with Sr alone, in other stacks: the most negative of five caps of unknown dose (Kirsch et al., Applied Physics Letters, 2008), whose shifts were 0.25 to 0.6 V in size (Sivasubramani et al., VLSI Symposium 2007).", "limits": "There is no silicon channel, gate metal or fixed charge, and the layer was put at the interface by hand. The potentials have no explicit long-range electrostatics. PET-MAD's energies favour large dipoles more than r²SCAN's do, so it probably exaggerates differences between layers. The slab's free faces can set its gap. The melt's height is fixed by an assumed volume for each oxide, which the added thickness mostly repeats.", "note": "This is one small glass. Its step scatters from glass to glass by 0.6 to 1.2 V, depending on the layer, so only the mean of many is a prediction. A state's shares are as the DFT code divides it among the atoms, and another division would give other shares.", "zero_of_the_shifts": "The blank only adds HfO₂ to HfO₂, which should shift nothing, yet its vacuum step lies 0.26 ± 0.05 V from that of the stack with no layer, for an unknown cause. So the zero of these shifts is unsure by about that much, and those from the blank were mostly more negative than the measured ones.", "threshold_shift_of_all_cells_V": {"mean": -0.717, "standard_error": 0.08, "cells": 128, "mean_from_the_stack_with_no_layer": -0.452}, "r2SCAN": {"vacuum_step_hafnia_less_silica_eV": -1.85, "slab_gap_eV": 3.925, "highest_filled_state_shares": {"Si": 0.03, "O": 0.94, "Hf": 0.02, "Mg": 0.01, "Sr": 0.01}, "lowest_empty_state_shares": {"Si": 0.0, "O": 0.4, "Hf": 0.6, "Mg": 0.0, "Sr": 0.0}, "threshold_shift_V": 0.25, "largest_force_left_eV_per_angstrom": 0.086, "dopants": {"Mg": {"effective_coordination_number": 4.23, "oxygen_bond_angstrom": 2.037, "share_of_its_oxygens_on_Si": 0.53, "share_of_its_oxygens_on_Hf": 0.65}, "Sr": {"effective_coordination_number": 5.44, "oxygen_bond_angstrom": 2.551, "share_of_its_oxygens_on_Si": 0.65, "share_of_its_oxygens_on_Hf": 0.59}}, "Si_O_Si_bridges": 42, "oxygens_on_one_Si": 12, "O_O_bonds": 0}, "structure_from_the_learned_potentials": {"cell_angstrom": [10.5, 10.5, 28.0], "elements": "Si Si Si Si O Si O O O O O O O O Si O Si O O O O Si Si O Si O Si Si O Si O Si O O Si O O Si Si O Si O O O Si O Si O O O O O O O O Si O O O Si O O O O O O Si O O O Si O O O O Hf Hf Hf O O Hf O Hf O Hf O O Hf O O Hf Hf O O Hf Hf O O Hf Hf O O O O Hf O O Hf O Hf O O Hf O O O O O O O Hf O O O O Hf Hf O O O O O Hf Hf O O O O O O O O Hf Hf O O Mg Sr O O O Sr Mg Sr Sr O Mg Mg O O", "tags": "1011010101001010100110011001000000101001000111001101111100101101010111101222222221111221111221211111112211122121212122121112112122111222121222221111111111111111", "positions_angstrom": [[7.644, 1.153, 12.942], [0.029, 0.477, 6.209], [6.237, 3.694, 11.918], [1.525, 1.027, 9.951], [0.359, 4.674, 5.57], [6.217, 6.842, 11.987], [9.82, 3.483, 7.592], [7.257, 10.348, 12.02], [0.684, 6.24, 7.78], [6.662, 1.088, 14.191], [0.181, 1.954, 5.558], [3.672, 9.9, 7.862], [10.297, 7.282, 10.169], [10.15, 7.222, 5.581], [4.479, 3.924, 9.51], [7.643, 7.976, 5.659], [10.353, 5.993, 9.173], [6.54, 6.491, 7.457], [8.519, 3.264, 5.29], [4.614, 6.957, 11.689], [3.09, 8.718, 12.955], [5.299, 6.483, 8.469], [2.772, 0.63, 7.26], [6.782, 5.273, 11.791], [0.356, 7.329, 11.707], [7.267, 3.893, 7.512], [9.726, 9.904, 8.73], [1.614, 3.808, 10.858], [4.418, 3.445, 7.961], [9.18, 8.419, 6.086], [9.658, 9.838, 5.41], [4.358, 3.107, 6.39], [4.987, 6.878, 5.378], [2.139, 1.494, 8.488], [9.882, 5.231, 14.015], [1.559, 10.446, 6.418], [1.937, 6.885, 11.611], [0.732, 6.16, 6.15], [6.57, 6.749, 5.869], [5.297, 8.013, 8.888], [3.713, 6.039, 6.041], [9.44, 8.628, 7.705], [3.912, 6.239, 7.645], [5.327, 3.16, 10.687], [4.405, 9.299, 9.225], [9.164, 1.013, 13.484], [8.556, 4.02, 8.467], [9.779, 0.637, 7.654], [7.484, 2.573, 12.114], [0.638, 5.262, 15.081], [2.232, 6.563, 5.648], [0.7, 2.401, 10.515], [5.283, 5.35, 9.577], [0.04, 8.719, 12.4], [8.39, 3.262, 9.833], [7.075, 9.554, 10.574], [7.074, 5.351, 5.219], [8.817, 5.601, 8.79], [10.149, 6.224, 12.733], [9.993, 3.36, 5.981], [0.487, 4.852, 10.213], [5.574, 3.775, 13.39], [3.708, 4.437, 5.693], [0.484, 10.243, 9.688], [3.584, 1.677, 6.302], [1.866, 3.814, 12.417], [7.146, 3.866, 5.887], [2.942, 3.991, 9.963], [3.292, 8.742, 10.257], [8.36, 9.882, 9.666], [3.241, 7.851, 11.615], [5.812, 2.971, 5.657], [4.284, 3.04, 18.472], [0.644, 6.926, 22.728], [7.648, 6.926, 22.721], [4.147, 0.307, 21.251], [5.897, 2.972, 22.351], [7.647, 0.309, 21.253], [5.897, 4.442, 20.959], [9.399, 6.971, 20.766], [9.396, 2.971, 22.358], [9.58, 3.443, 16.883], [9.692, 2.256, 15.099], [6.979, 3.626, 15.641], [0.678, 10.022, 17.015], [5.898, 6.97, 20.766], [9.398, 4.443, 20.967], [5.223, 2.406, 15.077], [2.241, 8.671, 17.418], [4.117, 5.8, 19.129], [5.952, 6.961, 18.634], [7.648, 5.557, 21.248], [7.643, 4.119, 22.779], [0.717, 6.093, 19.015], [0.647, 5.559, 21.254], [7.755, 4.625, 17.183], [4.197, 0.514, 19.153], [4.326, 8.91, 15.602], [0.637, 4.971, 17.168], [2.518, 1.943, 18.67], [2.477, 5.938, 17.03], [7.494, 3.042, 18.42], [2.394, 1.723, 20.769], [2.396, 9.695, 20.967], [9.196, 1.729, 18.521], [0.575, 0.875, 19.018], [4.433, 8.298, 18.535], [0.645, 0.309, 21.254], [5.899, 1.72, 20.768], [5.847, 1.772, 18.628], [2.393, 6.974, 20.77], [0.513, 9.188, 15.259], [4.147, 5.558, 21.25], [7.63, 5.71, 19.158], [4.149, 6.924, 22.724], [3.832, 1.45, 14.071], [9.396, 9.694, 20.962], [4.148, 4.117, 22.777], [7.664, 0.601, 19.094], [5.898, 9.692, 20.962], [4.036, 9.838, 17.234], [9.521, 0.847, 16.707], [9.583, 3.71, 13.502], [0.646, 1.677, 22.729], [2.453, 0.69, 17.091], [9.163, 7.317, 18.706], [2.397, 2.971, 22.354], [9.346, 6.004, 17.214], [7.645, 9.368, 22.779], [0.644, 9.369, 22.78], [7.446, 8.146, 18.172], [6.99, 7.977, 11.062], [2.596, 7.119, 18.666], [2.396, 8.222, 22.355], [4.148, 9.366, 22.778], [0.647, 4.12, 22.781], [1.01, 2.039, 14.843], [7.647, 1.677, 22.728], [3.831, 3.729, 15.601], [4.146, 1.675, 22.723], [2.397, 4.444, 20.965], [9.396, 1.722, 20.772], [5.897, 8.22, 22.351], [9.396, 8.221, 22.352], [1.454, 3.461, 18.12], [5.947, 5.665, 17.07], [6.694, 5.261, 14.345], [5.059, 9.828, 13.585], [8.547, 5.81, 14.727], [2.538, 0.693, 11.092], [6.48, 7.181, 13.54], [1.459, 0.127, 13.143], [2.552, 3.1, 14.129], [8.929, 8.322, 14.151], [2.368, 7.503, 15.028], [10.253, 8.824, 18.243], [4.088, 4.664, 17.317], [9.403, 3.179, 11.406], [5.388, 1.031, 16.797], [5.632, 10.128, 9.995]]}, "structure_after_r2SCAN": {"cell_angstrom": [10.5, 10.5, 28.0], "elements": "Si Si Si Si O Si O O O O O O O O Si O Si O O O O Si Si O Si O Si Si O Si O Si O O Si O O Si Si O Si O O O Si O Si O O O O O O O O Si O O O Si O O O O O O Si O O O Si O O O O Hf Hf Hf O O Hf O Hf O Hf O O Hf O O Hf Hf O O Hf Hf O O Hf Hf O O O O Hf O O Hf O Hf O O Hf O O O O O O O Hf O O O O Hf Hf O O O O O Hf Hf O O O O O O O O Hf Hf O O Mg Sr O O O Sr Mg Sr Sr O Mg Mg O O", "tags": "1011010101001010100110011001000000101001000111001101111100101101010111101222222221111221111221211111112211122121212122121112112122111222121222221111111111111111", "positions_angstrom": [[7.519, 1.406, 12.851], [0.029, 0.477, 6.209], [6.216, 3.959, 11.872], [1.52, 1.07, 9.94], [0.359, 4.674, 5.57], [6.134, 7.005, 11.978], [9.82, 3.483, 7.592], [7.221, 10.633, 11.868], [0.684, 6.24, 7.78], [6.369, 1.364, 13.934], [0.181, 1.954, 5.558], [3.672, 9.9, 7.862], [10.261, 7.372, 10.092], [10.15, 7.222, 5.581], [4.441, 3.942, 9.503], [7.643, 7.976, 5.659], [10.329, 6.044, 9.151], [6.54, 6.491, 7.457], [8.519, 3.264, 5.29], [4.515, 7.087, 11.696], [2.93, 8.978, 12.763], [5.299, 6.483, 8.469], [2.772, 0.63, 7.26], [6.749, 5.497, 11.598], [0.212, 7.485, 11.661], [7.267, 3.893, 7.512], [9.726, 9.904, 8.73], [1.573, 3.872, 10.823], [4.418, 3.445, 7.961], [9.18, 8.419, 6.086], [9.658, 9.838, 5.41], [4.358, 3.107, 6.39], [4.987, 6.878, 5.378], [2.139, 1.494, 8.488], [9.756, 5.479, 13.951], [1.559, 10.446, 6.418], [1.792, 7.01, 11.654], [0.732, 6.16, 6.15], [6.57, 6.749, 5.869], [5.313, 8.013, 8.913], [3.713, 6.039, 6.041], [9.44, 8.628, 7.705], [3.912, 6.239, 7.645], [5.276, 3.232, 10.735], [4.379, 9.278, 9.194], [8.99, 1.221, 13.501], [8.556, 4.02, 8.467], [9.779, 0.637, 7.654], [7.468, 2.87, 12.104], [0.598, 5.587, 14.893], [2.232, 6.563, 5.648], [0.714, 2.428, 10.53], [5.229, 5.363, 9.574], [-0.156, 8.883, 12.314], [8.397, 3.248, 9.817], [7.04, 9.688, 10.536], [7.074, 5.351, 5.219], [8.817, 5.601, 8.79], [9.876, 6.424, 12.623], [9.993, 3.36, 5.981], [0.416, 4.89, 10.2], [5.544, 4.132, 13.323], [3.708, 4.437, 5.693], [0.468, 10.286, 9.716], [3.584, 1.677, 6.302], [1.739, 4.002, 12.374], [7.146, 3.866, 5.887], [2.894, 4.02, 9.922], [3.195, 8.729, 10.141], [8.319, 9.921, 9.599], [3.121, 7.95, 11.567], [5.812, 2.971, 5.657], [4.342, 3.538, 18.24], [0.692, 7.478, 22.472], [7.696, 7.477, 22.464], [4.196, 0.859, 20.994], [5.945, 3.523, 22.094], [7.695, 0.861, 20.996], [5.945, 4.994, 20.702], [9.447, 7.522, 20.509], [9.444, 3.523, 22.101], [9.603, 3.854, 16.725], [9.574, 2.551, 15.018], [6.873, 3.88, 15.649], [0.709, 10.508, 16.803], [5.946, 7.521, 20.509], [9.446, 4.994, 20.71], [5.118, 2.762, 14.931], [2.289, 9.16, 17.126], [4.182, 6.337, 18.862], [6.019, 7.464, 18.332], [7.696, 6.108, 20.991], [7.691, 4.671, 22.522], [0.785, 6.577, 18.798], [0.695, 6.11, 20.997], [7.83, 5.075, 16.969], [4.238, 1.022, 18.909], [4.243, 9.602, 15.124], [0.698, 5.435, 16.982], [2.586, 2.402, 18.418], [2.503, 6.424, 16.802], [7.56, 3.556, 18.298], [2.442, 2.274, 20.512], [2.444, 10.247, 20.71], [9.23, 2.24, 18.344], [0.64, 1.368, 18.79], [4.519, 8.772, 18.105], [0.693, 0.861, 20.997], [5.947, 2.271, 20.511], [5.901, 2.277, 18.388], [2.441, 7.525, 20.513], [0.407, 9.585, 15.106], [4.195, 6.109, 20.993], [7.666, 6.214, 18.885], [4.197, 7.476, 22.467], [3.638, 1.947, 13.934], [9.444, 10.245, 20.705], [4.196, 4.668, 22.52], [7.69, 1.102, 18.876], [5.946, 10.243, 20.705], [4.082, 10.338, 16.836], [9.45, 1.219, 16.607], [9.515, 3.956, 13.434], [0.694, 2.228, 22.472], [2.482, 1.182, 16.829], [9.232, 7.82, 18.459], [2.445, 3.523, 22.097], [9.434, 6.485, 17.004], [7.694, 9.919, 22.522], [0.692, 9.921, 22.522], [7.527, 8.642, 17.884], [6.936, 8.165, 11.116], [2.642, 7.646, 18.402], [2.444, 8.773, 22.098], [4.196, 9.918, 22.521], [0.695, 4.671, 22.524], [0.878, 2.255, 14.763], [7.695, 2.228, 22.471], [3.784, 4.18, 15.45], [4.194, 2.226, 22.466], [2.445, 4.995, 20.708], [9.444, 2.274, 20.515], [5.945, 8.771, 22.094], [9.444, 8.772, 22.095], [1.5, 3.933, 17.915], [6.02, 6.176, 16.716], [6.429, 5.581, 14.515], [4.524, 10.721, 12.67], [8.427, 5.938, 14.77], [2.58, 0.759, 11.065], [6.419, 7.287, 13.523], [1.088, 0.358, 13.023], [2.38, 3.455, 14.124], [8.674, 8.567, 14.066], [2.387, 7.982, 14.852], [10.403, 9.283, 18.099], [4.118, 5.153, 17.11], [9.373, 3.504, 11.391], [5.426, 1.468, 16.597], [5.539, 10.179, 9.991]]}, "run_times": ["melt and quench of 2 cells with the learned potential PET-MAD, 64 runs (160 atoms): 1,977 to 6,755 s each on 4 vCPUs (AMD EPYC, Intel Xeon).", "r²SCAN relaxation, 128 runs (160 atoms): 87 to 1,146 s each on 16 vCPUs (AMD EPYC, Intel Xeon).", "HSE06 single point, 4 runs (160 atoms): 406 to 487 s each on 16 vCPUs (AMD EPYC)."]}